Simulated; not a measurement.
{"formula": "Ta4AuGaC2", "space_group": "P-6m2", "property": "Mössbauer parameters", "of": {"nucleus": "197Au"}, "method": {"name": "r²SCAN", "program": "dft", "known_error": "Those of linear gold(I) were 11 to 38% too small, and those of square-planar gold(III) up to 1.9 mm/s off, most of all where the measured one is near zero."}, "notes": ["Spin–orbit coupling is left out, which can move the gradients at and beside Ta and Au. In our tests it moved some heavy elements' by next to nothing, and Bi's in Bi₂Se₃ by over half.", "The line was fitted to shifts from −1.47 to +2.45 mm/s, so one outside that range may be further off."], "structure": {"cell": {"a": 3.135, "c": 13.602}, "sites": [["Ta", "2g", 0, 0, 0.3416], ["Ta", "2h", "1/3", "2/3", 0.1647], ["Au", "1a", 0, 0, 0], ["Ga", "1d", "1/3", "2/3", 0.5], ["C", "2i", "2/3", "1/3", 0.2517]], "relaxed_in": "r²SCAN", "starting_structure": "a calculated one from the Open Quantum Materials Database"}, "values": {"sites": {"Au": {"isomer_shift_mm_per_s": null, "quadrupole_splitting_mm_per_s": -4.13, "Vzz_1e21_V_per_m2": -39.0, "asymmetry": 0, "Vzz_axis": "along c"}}}, "ground_state": {"method": "r²SCAN", "program": "dft", "energy_above_hull_meV_per_atom": 37, "magnetic_order": "none"}, "notes_on_the_results": {"notes": ["The parameters are for atoms at rest. Velocities are for the γ ray of 77.3 keV. The splitting has the sign of eQVzz, for the ground level's tabulated quadrupole moment Q of +547 mb (Stone, IAEA, INDC(NDS)-0833, 2021).", "At Au the isomer shift comes out as +4.34 mm/s.", "By Löwdin's projections in the DFT code, Au's d orbitals hold 9.52 electrons, and dxy + dx²−y² − (dxz + dyz)/2 − dz² is +0.09, with z along the axis of Vzz. These counts move charge from anions to cations, so they compare only between sites with like neighbours, and to about 0.03 electron. A positive imbalance makes Vzz more positive, but uneven p orbitals, which aren't counted, often outweigh it.", "The isomer shift is against a source in Pt, from the density at the nucleus by a straight line that is fitted to the measured shifts of 12 sites. It misses those by nearly a fifth of their range, so the shift isn't given as a value."]}, "run_times": {"this_property": ["r²SCAN single point with electric field gradients (8 atoms, 4,056 k-points): 3.2 min on 4 vCPUs (Intel Xeon).", "r²SCAN single point with electric field gradients on a coarser k-mesh as a check (8 atoms, 2,000 k-points): 29 s on 4 vCPUs (Intel Xeon).", "r²SCAN single point (8 atoms, 1,024 k-points): 26 s on 4 vCPUs (AMD EPYC).", "Together these used 16 vCPU-minutes."]}}